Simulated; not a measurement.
{"formula": "CeS", "space_group": "Fm-3m", "property": "a calculation that gave no result", "of": "the elastic constants, and the bulk, shear and Young's moduli, in a hybrid", "method": {"name": "small strains in a hybrid, starting from the crystal as relaxed in r²SCAN0", "program": "dft", "in_general": "The crystal is strained slightly along each independent direction, in the hybrid that relaxed it and its own magnetic order. Each cell's atoms are relaxed on a coarse k-mesh, and r²SCAN's change of stress on a fine one corrects for that, except in a magnetic or correlated insulator, or where a strain nearly closes r²SCAN's gap. The moduli are Hill's means at 0 K. The DFT code relaxes the crystal and each strained cell's atoms, and gives the stresses. Our own scripts combine them and fit the constants."}, "notes": ["Its times may leave out other runs that it had begun."], "structure": {"cell": {"a": 5.805}, "sites": [["Ce", "4a", 0, 0, 0], ["S", "4b", 0.5, 0.5, 0.5]], "relaxed_in": "r²SCAN0", "starting_structure": "a measured one from the Crystallography Open Database"}, "notes_on_the_results": {"notes": ["The electrons did not reach self-consistency."]}, "run_times": {"this_calculation": ["r²SCAN relaxation in a fixed cell for the elastic constants, 5 runs (8 atoms, 12×12×12 k-mesh, spin-polarised): from 88 s (1 step) to 13 min (3 steps) on 16 vCPUs, summing to 32 min.", "r²SCAN0 relaxation in a fixed cell for the elastic constants (8 atoms, 75 k-points, spin-polarised, 1 step): 2.1 min on 16 vCPUs (AMD EPYC).", "r²SCAN0 relaxation in a fixed cell for the elastic constants, with its SCF unconverged, 2 runs (8 atoms, 75 k-points, spin-polarised): 72 s to 2.2 min each on 16 vCPUs (AMD EPYC).", "Together these used 10 vCPU-hours."]}}